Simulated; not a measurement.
{"formula": "BaGdFe2O5", "space_group": "Pmma", "property": "orbital make-up of the electronic states", "method": {"name": "r²SCAN+U (U = 2.5 eV on Fe), with Löwdin's projections of the states", "program": "our DFT code", "known_error": "In our tests on eleven compounds of Cr to Ni, VASP's U, which acts on other orbitals than our DFT code's, gave the d states 1 to 9 points more of the valence edge, in one made the lowest empty state another band's, and moved the d states' centre up by up to 0.4 eV and the anion's p down by up to 0.6 in the five where those were compared, while another choice of orbitals often changes a share by 10 to 60% of itself."}, "notes": ["Our DFT code projects the states on free atoms' orbitals, made orthogonal by Löwdin's method, and our own script averages over energy, so counts and shares are approximate.", "A shell's centre is the mean energy of the middle 80% of its filled states, over all its element's atoms, and its marks are the means around their 10% and 90% points. Its count includes its share of the bonds, so a formally empty shell has one too.", "What a shell has below the lowest energy that is counted, as in the 2s bands of N, O and F, is left out, so its count can be short.", "r²SCAN puts Gd's filled 4f states about 3 eV too high, and its empty ones too low.", "Energies are from the valence-band top, and states are counted down to −12 eV, or −17 for Ba 5p. A shell may have gaps between its marks, so its centre is a mean and needn't be a level. Weight in a distant band can pull a mark far out, and the centre too.", "The U lowers the filled states of the shell that it acts on and raises the empty ones, so these figures depend on its size.", "The shares of the highest filled and the lowest empty state are means over any states that are degenerate with them. Those within 0.3 eV can differ, since a flatter band nearby can outweigh that state.", "The rest of the states lies in shells that aren't named, such as most elements' outer s, or in no orbital, as between the atoms. Most metals' empty p shells aren't projected on, so their neighbours' counts and shares take in part of that weight.", "The empty d shell of Ba is projected on for the shares, and not for the counts.", "The d shells of Ba and Gd are wide enough to take in part of the neighbours' states, so their weight in the filled states can be too high.", "These states are calculated without spin–orbit coupling, which would split Ba 5p and Gd 4f.", "The remaining notes are on the crystal's structure and ground state.", "In our tests on oxides, the gap in r²SCAN with a U missed measured ones by 0.5 eV on average, and was about as often too wide as too narrow.", "r²SCAN+U can choose the wrong magnetic order, or give one to a crystal that really has none."], "caution": "The crystal's structure or ground state is in some doubt; see the notes after the results.", "values": {"filled_shells": {"Ba 5p": {"electrons_per_atom": 5.9, "centre_eV": -12.58, "lower_mark_eV": -12.9, "upper_mark_eV": -11.7}, "Gd 5d": {"electrons_per_atom": 1.2, "centre_eV": -4.22, "lower_mark_eV": -6.2, "upper_mark_eV": -2.4}, "Gd 4f": {"electrons_per_atom": 7.1, "centre_eV": -4.02, "lower_mark_eV": -4.3, "upper_mark_eV": -3.5}, "Fe 3d": {"electrons_per_atom": 6.0, "centre_eV": -4.81, "lower_mark_eV": -7.4, "upper_mark_eV": -1.1}, "O 2p": {"electrons_per_atom": 5.1, "centre_eV": -3.61, "lower_mark_eV": -6.0, "upper_mark_eV": -1.9}}, "shares_within_0.3_eV_of_the_valence_band_top_percent": {"Fe 3d": 79, "O 2p": 18, "Ba 5d": 1, "Gd 5d": 1, "the rest": 2}, "shares_within_0.3_eV_of_the_conduction_band_bottom_percent": {"Fe 3d": 59, "Gd 5d": 16, "O 2p": 14, "Gd 4f": 1, "Ba 5d": 1, "the rest": 9}, "shares_of_the_highest_filled_state_percent": {"Fe 3d": 75, "O 2p": 22, "the rest": 2}, "shares_of_the_lowest_empty_state_percent": {"Fe 3d": 58, "Gd 5d": 20, "O 2p": 12, "Gd 4f": 1, "the rest": 8}}, "structure": {"cell": {"a": 8.117, "b": 3.861, "c": 7.597}, "sites": [["Ba", "2a", 0, 0, 0], ["Gd", "2c", 0, 0, 0.5], ["Fe", "2f", 0.25, 0.5, 0.2529], ["Fe", "2f", 0.25, 0.5, 0.7326], ["O", "2e", 0.25, 0, 0.3114], ["O", "2e", 0.25, 0, 0.6811], ["O", "2f", 0.25, 0.5, 0.0046], ["O", "4j", 0.0131, 0.5, 0.3087]], "relaxed_in": "r²SCAN+U (U = 2.5 eV on Fe)", "starting_structure": "a measured one from the Crystallography Open Database"}, "ground_state": {"method": "r²SCAN+U", "program": "our DFT code", "energy_above_hull_meV_per_atom": 12, "magnetic_order": "antiferromagnetic"}, "notes_on_the_results": {"notes": ["The highest energy at which Ba 5p holds most of the states is −12.16 eV, and the next band begins 4.55 eV above that.", "The remaining notes are on the crystal's structure and ground state.", "The lowest calculated mixture of competing phases rests on the fitted energy of Fe, with which that metal's compounds are usually off by 0.1 eV for each of its atoms, and seldom by over 0.3. Alloys and other metal-rich compounds of Fe are left out in r²SCAN+U, and one of them might lower the mixture.", "The electrons with a U may settle in several states, and this is the lowest that a search found in this cell."]}, "run_times": {"this_property": ["Our DFT code, r²SCAN+U single point with density of states, 2 runs (36 atoms, 48 k-points, 392-point k-mesh for the density of states, spin-polarised): 7.8 to 7.9 min each on 16 vCPUs (AMD EPYC).", "Of these, the runs added for the analysis of the shells (methods run: r²SCAN+U) used 2.1 vCPU-hours.", "Of these, the runs added for the analysis of the band edges (methods run: r²SCAN+U) used 2.1 vCPU-hours.", "A calculation may also rest on runs that weren't added for it."]}}